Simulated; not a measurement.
{"formula": "La2Co2Te", "space_group": "P6_3/mmc", "property": "magnetic ground state among collinear orders", "method": {"name": "r²SCAN", "program": "dft", "known_error": "On metals of V to Ni other than oxides and halides in our tests, it told rightly whether a magnet has a net moment or is an antiferromagnet in 82 of 96, made strong magnets' net moments 14% too large on average, and gave moments to 13 of 22 that have no magnetic order. Its competing phases and elements may have used any of our builds. Put on one zero, their energies agreed within 0.13 meV per atom in nine of ten, but about one magnetic run in fifty ended in another state."}, "notes": ["The moments are spins alone, and a site's is that within a sphere whose radius is about 0.4 of its atom's shortest bond.", "The values with spin–orbit coupling rest on a further run, with no atom moved and the spins started along c. All the others leave it out.", "The polarisation is averaged over about 0.1 eV.", "Moments that are too large can reverse the polarisation's sign, as they do in iron.", "In our tests r²SCAN made most magnetic metals' net moments too large, a few by over half. A weak moment can be several times too large, and even a large one may not be real."], "caution": "Some of these results are doubtful; see the notes after them.", "structure": {"cell": {"a": 4.153, "c": 17.191}, "sites": [["La", "4e", 0, 0, 0.1164], ["Co", "4f", "1/3", "2/3", 0.5043], ["Te", "2c", "1/3", "2/3", 0.25]], "relaxed_in": "r²SCAN", "starting_structure": "a calculated one, made by putting other elements into a structure from the Materials Project or the Crystallography Open Database and relaxing it with the learned potential PET-OMat"}, "values": {"magnetic_order": "ferromagnetic", "kind_of_order_is_decided_in_this_method": false, "net_moment_μB_per_formula_unit": 2.27, "magnetisation_T": 0.21, "site_moments_μB": {"La": -0.17, "Co": 1.75}, "spin_polarisation_at_fermi_level_percent": 26, "with_spin_orbit": {"sizes_of_spin_moments_μB": {"La": 0.16, "Co": 1.75}, "net_spin_moment_μB_per_formula_unit": 2.33}, "without_it_on_the_same_k_points": {"sizes_of_spin_moments_μB": {"La": 0.16, "Co": 1.76}, "net_spin_moment_μB_per_formula_unit": 2.34}, "list_of_orders": [{"order": "parallel spins", "energy_meV_per_magnetic_atom": 0}, {"order": "spins opposed in none of the Co–Co pairs at 2.40 Å and all at 8.45 Å", "energy_meV_per_magnetic_atom": 2.2}, {"order": "spins opposed in 1/3 of the Co–Co pairs at 2.40 Å and all at 8.45 Å", "energy_meV_per_magnetic_atom": 85}, {"order": "spins opposed in 1/3 of the Co–Co pairs at 2.40 Å and none at 8.45 Å", "energy_meV_per_magnetic_atom": 86}]}, "ground_state": {"method": "r²SCAN", "program": "dft", "energy_above_hull_meV_per_atom": 60}, "notes_on_the_results": {"notes": ["By their coarse meshes of k-points, the list's energies can be several meV off.", "The magnetic order is undecided, since the lowest states are too close to rank with confidence. The values are for one of them.", "This is the lowest state found from 12 collinear starts. The list's distances and energies, per Co, are from rougher runs with fewer k-points, on the structure relaxed from parallel spins. The list leaves out further states, from +106 up."]}}